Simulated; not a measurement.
{"formula": "MgMn2AuN", "space_group": "P4/mmm", "property": "electric field gradients and quadrupole couplings", "method": {"name": "r²SCAN", "program": "dft", "known_error": "These runs use the DFT code's usual PAW data, as the ground state did."}, "notes": ["The gradients are for atoms at rest. Vzz is the tensor's principal value of largest size. A coupling is the size of eQVzz/h, for the isotope's tabulated quadrupole moment Q (Stone, IAEA, INDC(NDS)-0833, 2021).", "Spin–orbit coupling is left out, which can move the gradients at and beside Au. In our tests it moved some heavy elements' by next to nothing, and Bi's in Bi₂Se₃ by over half.", "The gradients are those of the magnetic state, whose order, uneven filling of the orbitals or slight distortion can give a site a gradient or an asymmetry that the structure's symmetry forbids. Where it makes a site's atoms differ, the largest is given. An NQR line leaves out the hyperfine field of that order, which would split it.", "The remaining notes are on the crystal's structure and ground state.", "r²SCAN can give a metal moments that are too large, or that the real one lacks, and can choose the wrong order.", "r²SCAN's large moments on Mn made several metals' volumes over 5% too large in our tests."], "caution": "Some of these results are doubtful; see the notes after them.", "values": {"sites": {"Mg": {"Vzz_1e21_V_per_m2": -2.15, "asymmetry": 0.0, "isotope": "25Mg", "quadrupole_coupling_size_MHz": 10.4, "highest_NQR_line_MHz": 3.11}, "Mn": {"Vzz_1e21_V_per_m2": -9.72, "asymmetry": 0.23, "isotope": "55Mn", "quadrupole_coupling_size_MHz": 77.6, "highest_NQR_line_MHz": 23.0}, "Au": {"Vzz_1e21_V_per_m2": -9.58, "asymmetry": 0.0, "Vzz_axis": "along c", "isotope": "197Au", "quadrupole_coupling_size_MHz": 127, "highest_NQR_line_MHz": 63.4}, "N": {"Vzz_1e21_V_per_m2": -1.77, "asymmetry": 0.0, "isotope": "14N", "quadrupole_coupling_size_MHz": 0.874, "highest_NQR_line_MHz": 0.655}}}, "structure": {"cell": {"a": 4.015, "c": 4.28}, "sites": [["Mg", "1a", 0, 0, 0], ["Mn", "2e", 0, 0.5, 0.5], ["Au", "1c", 0.5, 0.5, 0], ["N", "1b", 0, 0, 0.5]], "relaxed_in": "r²SCAN", "starting_structure": "a calculated one from the Alexandria database"}, "ground_state": {"method": "r²SCAN", "program": "dft", "energy_above_hull_meV_per_atom": 29, "magnetic_order": "antiferromagnetic"}, "notes_on_the_results": {"notes": ["By Löwdin's projections in the DFT code, Au's d orbitals hold 9.76 electrons, and dxy + dx²−y² − (dxz + dyz)/2 − dz² is +0.02, with z along the axis of Vzz. These counts move charge from anions to cations, so they compare only between sites with like neighbours, and to about 0.03 electron. A positive imbalance makes Vzz more positive, but uneven p orbitals, which aren't counted, often outweigh it.", "The gradient at Au is less sure than the known error says. Those of linear gold(I) were 11 to 38% too small, and those of square-planar gold(III) up to 1.9 mm/s off, most of all where the measured one is near zero.", "At Mg, Mn and N, a coarser mesh of k-points may change the gradient by up to a quarter, or by 0.04 × 10²¹ V/m² where it is small."]}, "run_times": {"this_property": ["r²SCAN single point with electric field gradients (5 atoms, 5,780 k-points, spin-polarised): 2.4 min on 4 vCPUs (Intel Xeon).", "r²SCAN single point with electric field gradients on a coarser k-mesh as a check (5 atoms, 2,560 k-points, spin-polarised): 1.9 min on 4 vCPUs (Intel Xeon).", "r²SCAN single point (5 atoms, 1,152 k-points, spin-polarised): 60 s on 4 vCPUs (Intel Xeon).", "Together these used 21 vCPU-minutes."]}}